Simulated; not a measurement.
{"series": "Cl on C's site in different crystals, at a charge of +2, as a scatterer of heat", "what_changes": "the host, in order of its own conductivity", "about": "These values are gathered from the members' own records, and the series may have further members that aren't given here. A pair of members is compared in the methods that have both. The methods disagree on it if two put it in opposite orders, each by more than any stated margin, and it's otherwise too close to tell if one is within that margin. Signs are counted likewise. A percentage is null where the mean size is within the margin. Agreement between methods doesn't show that they're right.", "quantities": [{"quantity": "the thermal resistivity that 1e20 defects per cm³ add at 300 K, in m K/kW", "methods_and_checks": ["Each value is from VASP's force constants in that method, our T-matrix for one defect, and phono3py's Boltzmann equation, with our own sum over the three lowest branches. HSE06 and PBEsol take part of their force constants from r²SCAN, so the three aren't independent. Scattering by free carriers is left out, and for dopants that give them the measured added resistivity is typically four times r²SCAN's. For other impurities r²SCAN's is typically off by a factor of 1.6, either way. Both missed our pass mark of 1.5. Defects nearly always lower the conductivity, so the tally of signs says little here."], "members": [{"member": "3C-SiC", "r²SCAN": 2.51, "HSE06": 2.4, "PBEsol": 2.64}, {"member": "diamond", "note": "It's rough in HSE06 and PBEsol, for a reason that its own record gives.", "r²SCAN": 1.59, "HSE06": 1.46, "PBEsol": 2.18}], "agreement": {"all methods": {"on_each_member's_sign": {"agree": 2, "disagree": 0}, "on_each_pair's_order": {"agree": 1, "disagree": 0}}, "HSE06 against r²SCAN": {"on_each_member's_sign": {"agree": 2, "disagree": 0}, "on_each_pair's_order": {"agree": 1, "disagree": 0}, "mean_difference": -0.12, "mean_absolute_difference_as_percent_of_the_mean_size": 5.9, "mean_absolute_difference_in_changes_between_members_as_percent_of_their_mean_size": 2.2}, "PBEsol against r²SCAN": {"on_each_member's_sign": {"agree": 2, "disagree": 0}, "on_each_pair's_order": {"agree": 1, "disagree": 0}, "mean_difference": 0.36, "mean_absolute_difference_as_percent_of_the_mean_size": 17.6, "mean_absolute_difference_in_changes_between_members_as_percent_of_their_mean_size": 50.0}}}, {"quantity": "the fall in the conductivity, as a mean over directions, at 300 K with 1e20 defects per cm³, in per cent", "methods_and_checks": ["Each value is from VASP's force constants in that method, our T-matrix for one defect, and phono3py's Boltzmann equation, with our own sum over the three lowest branches. HSE06 and PBEsol take part of their force constants from r²SCAN, so the three aren't independent. Scattering by free carriers is left out, and for dopants that give them the measured added resistivity is typically four times r²SCAN's. For other impurities r²SCAN's is typically off by a factor of 1.6, either way. Both missed our pass mark of 1.5. Defects nearly always lower the conductivity, so the tally of signs says little here."], "members": [{"member": "3C-SiC", "r²SCAN": 54.5, "HSE06": 55.4, "PBEsol": 55.0}, {"member": "diamond", "note": "It's rough in HSE06 and PBEsol, for a reason that its own record gives.", "r²SCAN": 78.2, "HSE06": 78.6, "PBEsol": 82.9}], "agreement": {"margin": 1.0, "all methods": {"on_each_member's_sign": {"agree": 2, "disagree": 0}, "on_each_pair's_order": {"agree": 1, "disagree": 0}}, "HSE06 against r²SCAN": {"on_each_member's_sign": {"agree": 2, "disagree": 0}, "on_each_pair's_order": {"agree": 1, "disagree": 0}, "mean_difference": 0.65, "mean_absolute_difference_as_percent_of_the_mean_size": 1.0, "mean_absolute_difference_in_changes_between_members_as_percent_of_their_mean_size": 2.1}, "PBEsol against r²SCAN": {"on_each_member's_sign": {"agree": 2, "disagree": 0}, "on_each_pair's_order": {"agree": 1, "disagree": 0}, "mean_difference": 2.6, "mean_absolute_difference_as_percent_of_the_mean_size": 3.9, "mean_absolute_difference_in_changes_between_members_as_percent_of_their_mean_size": 17.7}}}, {"quantity": "the guest's mean stiffness against being moved alone, as a change in per cent from that of the atom that it replaces", "methods_and_checks": ["Each value is from VASP's force constants in that method, our T-matrix for one defect, and phono3py's Boltzmann equation, with our own sum over the three lowest branches. HSE06 and PBEsol take part of their force constants from r²SCAN, so the three aren't independent. Scattering by free carriers is left out, and for dopants that give them the measured added resistivity is typically four times r²SCAN's. For other impurities r²SCAN's is typically off by a factor of 1.6, either way. Both missed our pass mark of 1.5."], "members": [{"member": "3C-SiC", "r²SCAN": -60.0, "HSE06": -60.0, "PBEsol": -61.0}, {"member": "diamond", "note": "It's rough in HSE06 and PBEsol, for a reason that its own record gives.", "r²SCAN": -36.0, "HSE06": -35.0, "PBEsol": -32.0}], "agreement": {"margin": 2.0, "all methods": {"on_each_member's_sign": {"agree": 2, "disagree": 0}, "on_each_pair's_order": {"agree": 1, "disagree": 0}}, "HSE06 against r²SCAN": {"on_each_member's_sign": {"agree": 2, "disagree": 0}, "on_each_pair's_order": {"agree": 1, "disagree": 0}, "mean_difference": 0.5, "mean_absolute_difference_as_percent_of_the_mean_size": 1.0, "mean_absolute_difference_in_changes_between_members_as_percent_of_their_mean_size": 4.2}, "PBEsol against r²SCAN": {"on_each_member's_sign": {"agree": 2, "disagree": 0}, "on_each_pair's_order": {"agree": 1, "disagree": 0}, "mean_difference": 1.5, "mean_absolute_difference_as_percent_of_the_mean_size": 5.2, "mean_absolute_difference_in_changes_between_members_as_percent_of_their_mean_size": 20.8}}}]}